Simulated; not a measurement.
{"formula": "Sr2ScRuO6", "space_group": "C2/m", "property": "refractive index and optical absorption", "method": {"name": "r²SCAN by independent particles, moved to HSE06's gap, without excitons, local fields, phonons or spin–orbit coupling", "program": "dft", "known_error": "We have no test on magnets, and in our tests on 54 other crystals with direct gaps over 1.2 eV, it missed the refractive index measured below the gap by 3% on average."}, "notes": ["The onsets share the error of HSE06's gap. In our one test on a magnet of a 4d or 5d metal HSE06's gap was about 2 eV wider than the measured one, and in 44 magnetic insulators of 3d metals it missed by 0.7 eV on average.", "The remaining notes are on the crystal's structure and ground state.", "r²SCAN can choose the wrong magnetic order, or give one to a crystal that really has none."], "caution": "Some of these results are doubtful; see the notes after them.", "values": {"refractive_index_at_long_wavelengths": 2.31, "electronic_permittivity": 5.34, "refractive_index_at_589_nm": 2.5, "refractive_index_at_589_nm_by_polarisation": {"nearly perpendicular to the bc plane": 2.47, "at 42° from c": 2.48, "at 41° from b": 2.55}, "birefringence_at_long_wavelengths": 0.039, "birefringence_at_589_nm": 0.077, "abbe_number": null, "onset_of_direct_absorption_at_1_per_μm_eV": 2.86, "onset_above_band_gap_eV": 0.81, "onset_of_direct_absorption_at_10_per_μm_eV": 2.97, "direct_absorption_at_589_nm_per_μm": 0, "efficiency_of_an_ideal_solar_cell_0.5_μm_thick_by_direct_absorption_percent": 6.2}, "structure": {"cell": {"a": 9.744, "b": 5.624, "c": 5.665, "beta": 125.4}, "sites": [["Sr", "4i", 0.2494, 0, 0.7463], ["Sc", "2a", 0, 0, 0], ["Ru", "2d", 0, 0.5, 0.5], ["O", "4i", 0.2583, 0, 0.2051], ["O", "8j", 0.0279, 0.2572, 0.2866]], "relaxed_in": "r²SCAN", "starting_structure": "a calculated one, made by putting other elements into a structure from the Materials Project or the Crystallography Open Database and relaxing it with the learned potential PET-OMat"}, "ground_state": {"method": "r²SCAN", "program": "dft", "energy_above_hull_meV_per_atom": 0, "magnetic_order": "antiferromagnetic"}, "notes_on_the_results": {"notes": ["Every transition is moved up by 1.24 eV, which makes the least direct gap 2.29 eV, as in HSE06. The band gap in HSE06 is 2.06 eV, and without phonons nothing is absorbed between the two.", "The transition across r²SCAN's least direct gap is weak: its Kane energy 2|p|²/m is 0.02 eV, as a mean over polarisations. That is summed over the 2 transitions within about 0.03 eV of the lowest. The first transition at that point whose mean Kane energy is 1 eV or more lies 1.05 eV higher.", "Direct absorption that is under 1 per μm, but can still matter in a thick piece, begins at the least direct gap of 2.29 eV.", "The polarisations' onsets lie close together: their spread, from where one reaches 1 per μm to where all do, is 0.07 eV.", "Up to 9 eV, the mean ε₂, smoothed by 0.1 eV, has 5 peaks, of which the lowest in energy and the most prominent are 7.7 at 3.1 eV, 6.6 at 4.4 eV, 4.9 at 6.8 eV and 5.9 at 7.6 eV.", "The mean index rises by 0.2446 from 656 to 486 nm, for an Abbe number of 6.1, which doesn't count, since the crystal absorbs at or near those wavelengths.", "Sunlight (AM1.5G) offers 13.3 mA/cm² above the band gap of 2.06 eV, of which a film 500 nm thick on a mirror, with no reflection at its front, absorbs 3.9 by direct transitions. With only the radiative loss of a perfect absorber with that gap, a film's efficiency would be 6.2%. That is as uncertain as the absorption near the edge.", "The shift exceeds the gap that it corrects, so the strength of the absorption near the edge is uncertain. Where that absorption is strong, the index is uncertain too, even at long wavelengths. In a magnet one shift for all transitions is crude, and those within an ion's own shell, which colour many such crystals, are missing. Its magnetic order, with its orbitals, has less symmetry than the given structure, and so adds to any difference between polarisations. Domains, or warmth, would average that part out.", "The remaining notes are on the crystal's structure and ground state.", "In its magnetic order, a distortion shifts atoms by up to 0.05 Å, which is averaged out in the structure that is given.", "Without a U, the gap in r²SCAN of a compound with moments on an open d shell can be several times too narrow.", "The ground state leaves out spin–orbit coupling, which is strong on Ru, and can change or remove the moments, and with them the order and any gap."]}, "run_times": {"this_property": ["HSE06 single point with band energies (20 atoms, 36 k-points, bands at 9 k-points, spin-polarised): 71 s on 16 vCPUs (AMD EPYC).", "r²SCAN single point with independent-particle optics, 2 runs (20 atoms, 150 k-points, spin-polarised): 57 s (1 k-point for the optics, 66 empty bands) and 19 min (97 empty bands, k·p interpolation between the k-points) on 16 vCPUs (AMD EPYC).", "Together these used 5.6 vCPU-hours."]}}